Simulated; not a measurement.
{"formula": "BaAg2Zn", "space_group": "R3m", "property": "relaxed structure and formation energy", "method": {"name": "r²SCAN", "program": "dft", "known_error": "On alloys and other crystals with few anions or none in our tests, it missed measured formation enthalpies by 0.05 eV per atom and volumes by 1.5% on average. Its competing phases and elements may have used any of our builds. Put on one zero, their energies agreed within 0.13 meV per atom in nine of ten, but about one magnetic run in fifty ended in another state."}, "notes": ["A learned potential took the relaxation's first steps, and DFT finished it. No distortion of lower symmetry was looked for, except any that an order of spins or orbitals brings, so the crystal may be unstable against one.", "The hull is built from a list of measured and predicted phases of these elements, in the same method. Most of those were relaxed by a learned potential and then loosely by DFT, which in a few left the potential's cell as it was.", "In our tests the cohesive energies of 22 transition metals missed by 0.4 eV per atom on average, and a compound carries its elements' errors in proportion.", "The states at the Fermi level are averaged over about 0.1 eV.", "A label such as Ag1 counts that element's sites, in the structure's order.", "The formation energy is relative to bcc Ba, fcc Ag and hcp Zn."], "caution": "Some of these results are doubtful; see the notes after them.", "structure": {"cell": {"a": 4.659, "c": 16.9}, "sites": [["Ba", "3a", 0, 0, 0], ["Ag", "3a", 0, 0, 0.1955], ["Ag", "3a", 0, 0, 0.4869], ["Zn", "3a", 0, 0, 0.8028]], "relaxed_in": "r²SCAN", "before_relaxation": {"source": "a calculated one from the Alexandria database", "space_group": "R3m", "cell": {"a": 4.73, "c": 16.803}, "sites": [["Ba", "3a", 0, 0, 0], ["Ag", "3a", 0, 0, 0.1977], ["Ag", "3a", 0, 0, 0.4855], ["Zn", "3a", 0, 0, 0.8006]]}}, "values": {"formation_energy_eV_per_atom": -0.202, "energy_above_hull_meV_per_atom": 61, "cohesive_energy_eV_per_atom": 2.51, "band_gap_eV": 0.0, "states_at_fermi_level_per_eV_per_atom": 0.5, "unenhanced_sommerfeld_coefficient_mJ_per_K2_per_mol_of_atoms": 1.17, "density_g_per_cm3": 6.56, "volume_Å3_per_atom": 26.48, "magnetic_order": "none", "dimensions_of_bonding": 3, "is_polar": true, "nearest_neighbours_Å": {"Ag–Zn": 2.71, "Ag–Ag": 2.78, "Ba–Ag": 3.3}, "neighbours": {"Ba": "10 Ag at 3.30 to 4.06 Å and 4 Zn (1 at 3.33 and 3 at 3.54 Å)", "Ag1": "3 Ag at 2.78 Å, 3 Zn at 2.87 Å and 4 Ba (1 at 3.30 and 3 at 3.56 Å)", "Ag2": "3 Zn at 2.71 Å, 3 Ag at 2.78 Å and 6 Ba (3 at 3.74 and 3 at 4.06 Å)", "Zn": "6 Ag (3 at 2.71 and 3 at 2.87 Å) and 4 Ba (1 at 3.33 and 3 at 3.54 Å)"}, "lowest_mixture_of_other_formulas": [{"formula": "BaAg2", "space_group": "P6/mmm", "share_of_atoms": 0.618, "formation_energy_eV_per_atom": -0.291, "structure_is_from": "the Materials Project"}, {"formula": "BaZn13", "space_group": "Fm-3c", "share_of_atoms": 0.206, "formation_energy_eV_per_atom": -0.216, "structure_is_from": "the Materials Project"}, {"formula": "BaAg3Zn2", "space_group": "Cmcm", "share_of_atoms": 0.176, "formation_energy_eV_per_atom": -0.225, "structure_is_from": "OQMD"}], "energy_above_that_mixture_meV_per_atom": 61}, "notes_on_the_results": {"notes": ["Another structure of this formula, one from OQMD in space group R-3m, lies 15 meV per atom below the crystal. That structure has a formation energy of −0.218 eV per atom and 26.4 Å³ per atom, and is listed with 8 atoms in its primitive cell. On its own mesh of k-points, that structure's gap is zero in r²SCAN.", "The BaAg₂ in the mixture lies 7 meV per atom below a measured form, which is in space group Imma (COD 2009180).", "No lower state came from starting with parallel spins."]}, "run_times": {"relaxation_and_ground_state": ["The learned potential PET-MAD, first guess at the structure, which DFT may not use (4 atoms): 11 s on 4 vCPUs (Intel Xeon).", "r²SCAN single point, 4 runs (4 atoms): from 5 s (320 k-points, light settings) to 13 s (108 k-points, spin-polarised) on 4 vCPUs (Intel Xeon), summing to 37 s.", "r²SCAN relaxation (4 atoms, 432 k-points, 5 steps): 21 s on 4 vCPUs (Intel Xeon).", "r²SCAN relaxation (4 atoms, 1,960 k-points, 6 steps): 10 s on 16 vCPUs (AMD EPYC).", "r²SCAN single point with band energies (4 atoms, 500 k-points, bands at 208 k-points): 23 s on 4 vCPUs (Intel Xeon).", "Together these used 8.8 vCPU-minutes."]}}